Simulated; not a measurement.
{"formula": "HfTiMn4", "space_group": "R3m", "property": "magnetic moments under pressure", "method": {"name": "r²SCAN, from cells of slightly less and more volume with the shape and atoms relaxed, at 0 K", "program": "dft", "known_error": "In our tests of r²SCAN on three strongly magnetic metals, the net moment's fall with pressure was within 12% of the measured one in two of them, but three times too small in YFe₂, and in 29 crystals whose d ln m/d ln V was 1 or more, another meta-GGA found no magnetic order in half, and typically differed by a factor of two in the rest."}, "notes": ["r²SCAN can give V, Cr or Mn moments that are too large, or that the real metal lacks, and may then make it far too soft. In one test, on ten metals in which a third or more of the atoms were of those elements and had at least 1 μB, three bulk moduli were 24 to 43% below the measured ones, and the rest within 18%.", "The values leave out spin–orbit coupling.", "The remaining notes are on the crystal's structure and ground state.", "r²SCAN can give a metal moments that are too large, or that the real one lacks, and can choose the wrong order."], "values": {"log_moment_slope_with_log_volume": 2.84, "hydrostatic_bulk_modulus_GPa": 41.6}, "structure": {"cell": {"a": 5.128, "c": 11.767}, "sites": [["Hf", "3a", 0, 0, 0], ["Ti", "3a", 0, 0, 0.2513], ["Mn", "3a", 0, 0, 0.6254], ["Mn", "9b", 0.1663, 0.8337, 0.4586]], "relaxed_in": "r²SCAN", "starting_structure": "a calculated one from the Alexandria database"}, "ground_state": {"method": "r²SCAN", "program": "dft", "energy_above_hull_meV_per_atom": null, "magnetic_order": "ferrimagnetic"}, "notes_on_the_results": {"notes": ["With 0.5% less and more volume (steps of 0.005 in ln V), and the shape and atoms relaxed, in the same magnetic order, the pressure changes by +0.196 and −0.221 GPa, which is a bulk modulus of 41.6 GPa. Each 1% of volume changes a by 0.38% and c by 0.25%.", "The integral of the spin density's size, which is 2.32 μB per atom, changes by −1.46% when squeezed and by +1.38% when stretched, so d ln m/d ln V is 2.84. The net moment changes by −0.0186 and +0.0160 μB per formula unit.", "The usual steps of 2%, with a looser tolerance on the forces, were set aside, since their pressures changed unevenly. That may be the crystal's own response, in which case these results hold only for small changes of volume, or it may be numerical, as where a run ends in a higher electronic state. Even at the small step the two sides' moduli differ by about a tenth or more, so their mean is rough.", "Its elastic constants, which are themselves uncertain, give a hydrostatic bulk modulus that differs by over 5%, so the modulus and any slopes are rough.", "The three cells that give the values were all relaxed in the DFT code. The run times, inputs and messages also cover those of the larger steps.", "The remaining notes are on the crystal's structure and ground state.", "The crystal's relaxation began in space group F-43m with 6 atoms in the primitive cell, and didn't keep that symmetry."]}, "run_times": {"this_property": ["r²SCAN relaxation in a fixed cell, 5 runs (6 atoms, 10×10×10 k-mesh, spin-polarised): from 17 s (1 step) to 31 s (4 steps) on 16 vCPUs (AMD EPYC), summing to 2.0 min.", "r²SCAN relaxation in a fixed cell, 5 runs (6 atoms, 10×10×10 k-mesh, spin-polarised): from 61 s (1 step) to 1.9 min (3 steps) on 4 vCPUs (Intel Xeon), summing to 7.5 min.", "Together these used 63 vCPU-minutes."]}}